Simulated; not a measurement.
{"formula": "Sc7Hf2", "space_group": "P-31m", "property": "magnetic moments under pressure", "method": {"name": "r²SCAN, from cells of slightly less and more volume with the shape and atoms relaxed, at 0 K", "program": "dft", "known_error": "In our tests of r²SCAN on three strongly magnetic metals, the net moment's fall with pressure was within 12% of the measured one in two of them, but three times too small in YFe₂, and in 29 crystals whose d ln m/d ln V was 1 or more, another meta-GGA found no magnetic order in half, and typically differed by a factor of two in the rest."}, "notes": ["The values leave out spin–orbit coupling."], "caution": "The crystal's structure or ground state is in some doubt; see the notes after the results.", "values": {"log_moment_slope_with_log_volume": 0.15, "hydrostatic_bulk_modulus_GPa": 61.0}, "structure": {"cell": {"a": 5.59, "c": 8.043}, "sites": [["Sc", "1a", 0, 0, 0], ["Sc", "6k", 0.3351, 0, 0.3228], ["Hf", "2c", "1/3", "2/3", 0]], "relaxed_in": "r²SCAN", "starting_structure": "a calculated one from the Alexandria database"}, "ground_state": {"method": "r²SCAN", "program": "dft", "energy_above_hull_meV_per_atom": 89, "magnetic_order": "antiferromagnetic"}, "notes_on_the_results": {"notes": ["With 2% less and more volume (steps of 0.02 in ln V), and the shape and atoms relaxed, in the same magnetic order, the pressure changes by +1.26 and −1.18 GPa, which is a bulk modulus of 61.0 GPa. Each 1% of volume changes a by 0.33% and c by 0.35%.", "The integral of the spin density's size, which is 0.34 μB per atom, changes by −0.31% when squeezed and by +0.29% when stretched, so d ln m/d ln V is 0.15.", "The remaining notes are on the crystal's structure and ground state.", "DFT often gives a metal weak moments that the real one lacks, so this one's may not be real."]}, "run_times": {"this_property": ["r²SCAN relaxation in a fixed cell, 7 runs (9 atoms, 375 k-points, spin-polarised): from 35 s (1 step) to 2.3 min (3 steps) on 16 vCPUs, summing to 12 min."]}}